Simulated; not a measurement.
{"step": "SiH3N(CH3)2* → N(CH3)2* + SiH3*", "covered_by": "PF3*, 5 in the cell, or 4.0 a nm²", "face": "tetragonal MoSi₂(112)", "about": "Part of a network of reactions for the thermal atomic layer deposition of MoSi2 on itself. The slab was cut from the crystal at rev-vdW-DF2's lattice (a = 3.215, c = 7.867 Å), and is 8.3 Å thick, with its lowest 57% of atoms held and Si outermost. In rev-vdW-DF2 it had the lowest surface energy of 19 endings of 9 low-index faces that aren't polar, each in its smallest cell, at chemical potentials midway between those of the film's equilibria with its two neighbouring solids. In rev-vdW-DF2's tests of this slab with Cl, CO and an adatom, a finer k-mesh than the energies' moved an energy of adsorption by up to 0.02 eV (1.8%), a wider cell (where the site was the same) by 0.03 eV (2.3%), and more held layers by 0.09 eV (7.4%), where the percentages are of those energies' mean size. Its outer atoms shift off their symmetric places, in patterns that lie within 0.02 eV a cell of one another. The film is taken to be this form of the crystal, though it may grow in another, or be amorphous.", "method": "Plane-wave PAW DFT in our DFT code. rev-vdW-DF2 made the structures and vibrations, from starts that learned potentials proposed, and r²SCAN+rVV10, optB88-vdW and RPBE are single points on those structures. optB88-vdW is close kin to rev-vdW-DF2, so their agreement shows little. RPBE has no dispersion, so it binds large fragments too weakly, to the slab and to each other. A star marks what is adsorbed. Energies are electronic, with no zero-point energy unless they say so. PET-MAD ran with D3 dispersion. The slab is Mo24Si60, with its lowest 48 atoms held, in a cell of 1.24 nm² by 30 Å, with a dipole correction. Its k-mesh is 2×2 shifted for structures and 3×3 for energies, which are extrapolated from a Gaussian smearing of 0.2 eV. Each energy had a search for lower electronic states. rev-vdW-DF2's also tested for a magnet, and the other methods have spin only where it found one. In a bond or a structure the slab's atoms are marked (s) and the layer's (l), and z is from the slab's highest atom under the layer alone. Atoms count as bonded within 1.22 times the sum of their covalent radii plus 0.1 Å, and hollows of different stacking aren't told apart. Wavenumbers are with the slab held still, so by the reduced mass the stretch of a bond to one of its atoms is too low, by up to about half where that atom is much the lighter. The layer is held still too, so the stretch of a heavy atom's bond to one of its light atoms can be several times too low. The layer's copies are spectators, and whatever the equation names is added to them. Every structure has that same count, which stay whole on the slab but are arranged anew, and its energy is taken against the layer alone, as its own search arranged it, which needn't be the lowest way. What is added can squeeze the spectators into the rest of a small cell, which can cost more than on a wide face at this coverage. Only a metal atom that is added, bare or in a complex, may bond to spectators, and not if one of its ligands is their like. Any other bond to one counts as another species, and so as another step. Whether such a layer would form, or last at a process's temperature, isn't tested here. Each reactant and product is at its lowest found, in a cell of its own with the whole layer. But SiH3N(CH3)2* was sought by landing the free molecule, so a lower form may lie behind a barrier. A path may pass through such a form, and the values still count from the given one.", "the_layer_alone_in_rev-vdW-DF2": {"copies_by_their_bonds": {"P to 1 Si": 3, "P to 1 Mo and 1 Si": 2}}, "search": "The learned potential PET-MAD began 18 scans and 40 guesses with the bonds half made, tried tops in 80 further arrangements of the spectators, and refined the lowest.", "known_errors": ["Against 15 barriers of small molecules on Ru, Rh, Ir and NiAl, derived from measurements (three are those of functionals that match molecular beams, one of them RPBE), the mean absolute error was 0.41 eV (46% of the mean size) in rev-vdW-DF2, 0.50 (55%) in r²SCAN+rVV10, 0.35 (39%) in optB88-vdW and 0.16 (18%) in RPBE. On average rev-vdW-DF2 put the 7 from the gas 0.56 eV (77%) too low, the 5 splittings on the surface 0.29 eV (31%) too low and the 3 recombinations 0.28 eV (22%) too high. In rev-vdW-DF2, 29 differences between them of over 0.2 eV (0.87 on average) were 58% off, and 86% had the right sign. So rev-vdW-DF2 missed our pass mark (0.2 eV and 25%, with differences under 50% off and 85% right in sign). RPBE met it. Trends between faces are barely tested. No measured case had a halogen, a precursor or a large ligand, or was on Mo or a silicide.", "That check is of clean faces. Among spectators only two values were checked, water's binding among O on Ru and CO's barrier to burning among O on Rh (with 0.44 of a layer, against the measured 0.5), and the mean absolute error was 0.18 eV (20% of the mean size) in rev-vdW-DF2, 0.33 (37%) in r²SCAN+rVV10, 0.18 (21%) in optB88-vdW and 0.27 (30%) in RPBE. These are too few for a pass.", "A lower arrangement may exist. A fragment that is no step's reactant has seldom had such a start.", "Of 161 random states and tops on covered faces, a search twice as long from another seed found one lower by over 0.1 eV for 29 (18%), by 1.12 eV at most, and only a higher one for 25. It found one for 1 of the 2 that had none.", "In 14 random cases with no spin in the narrower cells, VASP's r²SCAN+rVV10 gave the saddles' heights over their two ends within 0.008 eV of this program's on average (1.0% of their mean size), and 0.04 eV at worst."], "outcome": "Its barrier is unknown, which doesn't show that the step is slow. At the top that was found, a spectator had reacted or been pushed off, or an atom of the slab had left its site. That may mean that the layer leaves it no room or reacts with it, or only that the search failed.", "notes": ["SiH3N(CH3)2* is bound differently on the clean face (N to 1 Si), so the two faces' values are of unlike states."], "doubts": ["Some of these results are doubtful; see the notes after them."], "notes_on_the_results": {"doubts": ["SiH3N(CH3)2*, with the layer, moves an atom of the slab by about 0.85 Å, so it doesn't simply lie on the face as that was cut.", "In rev-vdW-DF2 5 of 7 starts of SiH3N(CH3)2* didn't stay as they were. The lowest of those bonded to a spectator, or changed or pushed off one, 0.76 eV below the given state, which may be short-lived.", "SiH3*, with the layer, moves an atom of the slab by about 1.31 Å, so it doesn't simply lie on the face as that was cut.", "In rev-vdW-DF2 2 of 5 starts of SiH3* didn't stay as they were. The lowest of those bonded to a spectator, or changed or pushed off one, 0.05 eV below the given state, which may be short-lived."]}, "run_times": ["a search for a fragment's layers with the learned potential PET-MAD (112 atoms): 2,084 s on 16 vCPUs (AMD EPYC).", "anneals by molecular dynamics, and relaxations with a learned potential, and not DFT (104 atoms): 115 s on one shared H100.", "relaxations with a learned potential, and not DFT (104 atoms): 2 s on one shared H100.", "rev-vdW-DF2 relaxation of a slab in our DFT code, 4 runs (104 atoms): 227 to 426 s each on 16 vCPUs (AMD EPYC).", "rev-vdW-DF2 single point on a slab in our DFT code, with a search for lower electronic states, 3 runs (104 to 117 atoms): 20 to 325 s each on 16 vCPUs (AMD EPYC, Intel Xeon).", "a search for a fragment's poses with the learned potential PET-MAD (97 atoms): 1,043 s on 16 vCPUs (AMD EPYC).", "a search for a step's saddles with the learned potential PET-MAD, 2 runs (97 to 117 atoms): 2,340 to 2,884 s each on 16 vCPUs (AMD EPYC, Intel Xeon).", "a search for a fragment's poses among spectators with the learned potential PET-MAD (117 atoms): 643 s on 16 vCPUs (Intel Xeon).", "rev-vdW-DF2 search for a saddle and its ends in our DFT code, with the learned potential PET-MAD choosing the steps (117 atoms): 3,370 s on 16 vCPUs (AMD EPYC).", "r²SCAN+rVV10 single point on a slab in our DFT code, with a search for lower electronic states, 2 runs (104 to 117 atoms): 129 to 154 s each on 16 vCPUs (AMD EPYC).", "optB88-vdW single point on a slab in our DFT code, with a search for lower electronic states, 2 runs (104 to 117 atoms): 53 to 57 s each on 16 vCPUs (AMD EPYC).", "RPBE single point on a slab in our DFT code, with a search for lower electronic states, 2 runs (104 to 117 atoms): 42 to 51 s each on 16 vCPUs (AMD EPYC).", "rev-vdW-DF2 force constants of an adsorbate by finite differences in our DFT code, 3 runs (117 atoms): 319 to 503 s each on 16 vCPUs (AMD EPYC)."]}